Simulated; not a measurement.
{"formula": "ThFe4P12", "space_group": "Im-3", "property": "lattice thermal conductivity", "of": {"temperature_K": 300}, "method": {"name": "the phonons' Boltzmann equation with three-phonon, four-phonon and isotope scattering, and wave-like tunnelling between branches, on forces from r²SCAN", "program": "The DFT code, phono3py 4.13 and FourPhonon 1.3, with our own scripts for the force constants and the isotopes' scattering", "known_error": "In our test of r²SCAN near 300 K on 44 crystals that are bonded in three dimensions, it lay typically 13% above single crystals' measured values and 50% above polycrystals', and one in ten was off by a factor of 2. Our tests used an earlier version of our scripts."}, "notes": ["The conductivity is a mean over directions, for the perfect lattice as it is at 0 K, whether or not that survives to this temperature.", "The force constants were fitted to the forces in 52 randomly displaced supercells, with Born charges found by perturbation theory with r²SCAN.", "The strongest bonds set the cubic forces' share, which says little of a loosely held atom.", "The carriers' medians are weighted by the heat that each mode carries, and that of the free path needn't be the product of the other two. These medians follow whichever modes still carry the heat, so more scattering can raise them.", "Branches are counted from the lowest at each wavevector.", "The phonons' mesh has 343 wavevectors, and a listed mode's share of the heat is that of all its equivalent wavevectors together. The modes nearest Γ also stand for the longer waves that the mesh misses, so their shares, and those of the lowest frequencies, depend on the mesh.", "Tunnelling between branches is in the conductivity, and is left out of the shares of the heat and of the medians.", "The grains' walls are taken to scatter every phonon.", "The crystal is taken as perfectly ordered, and any mixing of its elements on one kind of site, as in a solid solution, would usually lower the conductivity, and greatly if their masses differ widely.", "Wavevectors q are in the reciprocal axes of the conventional cell.", "The vibrations are calculated without spin–orbit coupling, which can shift them with such heavy atoms."], "structure": {"cell": {"a": 7.781}, "sites": [["Th", "2a", 0, 0, 0], ["Fe", "8c", 0.25, 0.25, 0.25], ["P", "24g", 0, 0.1517, 0.3516]], "relaxed_in": "r²SCAN", "starting_structure": "a measured one from the Crystallography Open Database"}, "values": {"conductivity_W_per_m_K": 20, "isotopically_pure_conductivity_W_per_m_K": 20, "conductivity_in_100_nm_grains_W_per_m_K": 12, "frequency_below_which_heat_is_carried_in_100_nm_grains_cm-1": {"50%": 191, "90%": 284}, "percent_of_heat_by_the_lowest_three_branches_in_100_nm_grains": 15, "lattice_thermal_diffusivity_mm2_per_s": 8.0, "isochoric_heat_capacity_MJ_per_m3_K": 2.46, "heat_carriers": {"median_free_path_nm": 40, "median_speed_km_per_s": 3.4, "median_lifetime_ps": 12, "percent_of_heat_capacity_that_carries_half_the_heat": 3.2}, "frequency_below_which_heat_is_carried_cm-1": {"50%": 158, "90%": 260}, "percent_of_heat_by_frequency_cm-1": {"0 to 50": 16, "50 to 100": 16, "100 to 150": 15, "150 to 200": 20, "200 to 250": 20, "250 to 300": 8, "300 to 350": 2, "over 350": 3}, "percent_of_heat_by_branch": {"1": 16, "2": 8, "3": 8, "4": 10, "5": 9, "6": 12, "7 to 51": 37}, "modes_that_carry_the_most_heat": [{"branch": 1, "at": "q = (1/7, 1/7, 0)", "equivalent_wavevectors": 12, "frequency_cm-1": 41, "speed_km_per_s": 4.2, "lifetime_ps": 120, "percent_of_heat": 11.7}, {"branch": 3, "at": "q = (1/7, 1/7, 0)", "equivalent_wavevectors": 12, "frequency_cm-1": 63, "speed_km_per_s": 5.7, "lifetime_ps": 40, "percent_of_heat": 7.3}, {"branch": 2, "at": "q = (1/7, 1/7, 0)", "equivalent_wavevectors": 12, "frequency_cm-1": 43, "speed_km_per_s": 4.6, "lifetime_ps": 34, "percent_of_heat": 4.0}, {"branch": 6, "at": "q = (2/7, 1/7, 1/7)", "equivalent_wavevectors": 24, "frequency_cm-1": 144, "speed_km_per_s": 6.2, "lifetime_ps": 9.6, "percent_of_heat": 2.5}, {"branch": 1, "at": "q = (2/7, 1/7, 1/7)", "equivalent_wavevectors": 24, "frequency_cm-1": 64, "speed_km_per_s": 2.6, "lifetime_ps": 28, "percent_of_heat": 1.6}, {"branch": 2, "at": "q = (2/7, 1/7, 1/7)", "equivalent_wavevectors": 24, "frequency_cm-1": 66, "speed_km_per_s": 2.7, "lifetime_ps": 24, "percent_of_heat": 1.4}, {"branch": 6, "at": "q = (3/7, 1/7, 2/7)", "equivalent_wavevectors": 24, "frequency_cm-1": 193, "speed_km_per_s": 4.6, "lifetime_ps": 9.8, "percent_of_heat": 1.4}, {"branch": 1, "at": "q = (2/7, 0, 0)", "equivalent_wavevectors": 6, "frequency_cm-1": 54, "speed_km_per_s": 3.2, "lifetime_ps": 54, "percent_of_heat": 1.4}], "heat_capacity_weighted_anharmonic_linewidth_percent_of_frequency": 0.29, "cubic_forces_at_classical_thermal_displacements_percent_of_harmonic": 11, "four_phonon_percent_of_heat_carrying_phonons_scattering": 3, "tunnelling_percent_of_conductivity": 2}, "ground_state": {"method": "r²SCAN", "program": "dft", "energy_above_hull_meV_per_atom": 0, "magnetic_order": "none"}, "notes_on_the_results": {"notes": ["The isotopes' scattering is by Tamura's formula, with each atom's density of modes from our own sum over 19,607 wavevectors, in place of phono3py's widths. The Boltzmann equation's time includes two further solutions that were made as checks.", "The conductivity may not be converged, since the mesh of phonons has only 343 wavevectors.", "The conductivity would be 4% higher without four-phonon scattering, and unchanged in the relaxation-time approximation.", "Our own correction for the longest sound waves, which phono3py's mesh samples poorly, gives 10% of the conductivity.", "By the fitted force constants, the lowest optical mode at Γ is 96 cm⁻¹, with 69% of its kinetic energy on Th, 19% on P and 13% on Fe; and the lowest mode of the waves that double the cell, at N, is 74 cm⁻¹, moving the atoms mostly across the wavevector, with 93% of its kinetic energy on Th. A mode can be low because its atoms are heavy, so these shares needn't show which atom is held most loosely.", "A separate calculation of its harmonic spectrum, by frozen waves, found no imaginary mode at its own wavevectors.", "The remaining notes are on the crystal's structure and ground state.", "At its size, the gap in r²SCAN is typically 20 to 40% too narrow, by our tests, and can be under half the real one."]}, "run_times": {"this_property": ["Drawing of randomly displaced supercells: 1 s on 4 vCPUs (AMD EPYC).", "r²SCAN single point, 56 runs: from 6 s (51 atoms, 12 k-points) to 34 s (85 atoms, 16 k-points) on 16 vCPUs (AMD EPYC), summing to 17 min.", "r²SCAN DFPT permittivity and Born charges with their ground state (17 atoms, 6×6×6 k-mesh, further k-points of its own for the field's response): 26 s on 16 vCPUs (AMD EPYC).", "phono3py and FourPhonon, phonon Boltzmann transport with three-phonon scattering and randomly sampled four-phonon processes, after a fit of force constants to given forces (17 atoms, 343 three-phonon q-points): 1.8 min on 16 vCPUs (AMD EPYC).", "Together these used 5.0 vCPU-hours."]}}